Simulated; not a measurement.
{"formula": "Ag2SbTe", "space_group": "Amm2", "property": "electric field gradients and quadrupole couplings", "method": {"name": "r²SCAN", "program": "dft", "known_error": "In our tests on 74 crystals, 83 quadrupole couplings of various elements lay typically 10% from the measured ones, and within 25% four times in five, though small ones can be far off."}, "notes": ["The gradients are for atoms at rest. Vzz is the tensor's principal value of largest size. A coupling is the size of eQVzz/h, for the isotope's tabulated quadrupole moment Q (Stone, IAEA, INDC(NDS)-0833, 2021). A site's number counts its element's sites in the structure's order.", "Spin–orbit coupling is left out, which can move the gradients at and beside Sb and Te. In our tests it moved some heavy elements' by next to nothing, and Bi's in Bi₂Se₃ by over half."], "caution": "Some of these results are doubtful; see the notes after them.", "structure": {"cell": {"a": 4.271, "b": 3.066, "c": 14.644}, "sites": [["Ag", "2a", 0, 0, 0], ["Ag", "2b", 0.5, 0, 0.4013], ["Sb", "2a", 0, 0, 0.8018], ["Te", "2b", 0.5, 0, 0.6109]], "relaxed_in": "r²SCAN", "starting_structure": "a calculated one from the Alexandria database"}, "values": {"sites": {"Ag1": {"Vzz_1e21_V_per_m2": 1.37, "asymmetry": 0.54}, "Ag2": {"Vzz_1e21_V_per_m2": 1.09, "asymmetry": 0.69}, "Sb": {"Vzz_1e21_V_per_m2": 8.2, "asymmetry": 0.49, "Vzz_axis": "along b (towards a neighbouring Sb)", "isotope": "121Sb", "quadrupole_coupling_size_MHz": 108, "highest_NQR_line_MHz": 30.9}, "Te": {"Vzz_1e21_V_per_m2": 29.3, "asymmetry": 0.35}}}, "ground_state": {"method": "r²SCAN", "program": "dft", "energy_above_hull_meV_per_atom": 139, "magnetic_order": "none"}, "notes_on_the_results": {"notes": ["At Sb, a coarser mesh of k-points changes the gradient by 9%.", "By Löwdin's projections, Sb's p orbital along the axis of Vzz holds 1.01 electrons, and the two across it 1.21 each on average. These counts move charge from anions to cations, so they compare only between sites with like neighbours, and to about 0.03 electron. In our tests an imbalance of under 0.2 electron followed the gradient poorly.", "At Ag1, Ag2 and Te, a coarser mesh of k-points may change the gradient by up to a quarter, or by 0.04 × 10²¹ V/m² where it is small."]}, "run_times": {"this_property": ["r²SCAN single point with electric field gradients, 2 runs (4 atoms): 19 s (4,160 k-points) and 44 s (10,530 k-points) on 16 vCPUs (AMD EPYC).", "r²SCAN single point (4 atoms, 2,250 k-points): 46 s on 4 vCPUs (AMD EPYC).", "Together these used 20 vCPU-minutes."]}}